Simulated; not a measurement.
{"material": "P4/mcc NbTe₄(100) on Pm-3m LaPd₃(100)", "family": "joints between two conductors", "design": {"substrate": "LaPd3", "film": "NbTe4", "fit": 1}, "method": "One abrupt interface between two stoichiometric slabs in vacuum, at 0 K, with the film strained to the substrate. Indices are on the axes of each space group's standard setting. Each crystal was relaxed beforehand in r²SCAN+rVV10 in VASP. The learned potential PET-MAD ranked its faces and endings, and with D3 chose the arrangement, and but for magnetic metals and some other magnets set the film's thinning and inner displacements and each slab's far face, which DFT holds as they are. r²SCAN+rVV10 in our DFT code (PAW, 480 eV, dipole correction) relaxed up to 6 Å on each side of the interface, and the same atoms of each slab alone, for up to three pairs of endings. The values are those of the pair with the highest work of separation less the cost of its two cuts, which is the potential's less what the bare slabs gain in DFT.", "check_against_measurements": {"summary": "The works were compared with published values for 30 pairs. The 6 pairs of solid elements, whose values rest on estimated surface energies, were 0.27 J/m² off (root mean square), but the 24 of a metal on a carbide, nitride or boride, mostly measured as liquid drops and then raised by 28% (the median by which the solid metals' calculated surface energies exceed their liquids' measured surface tensions), were 1.3 J/m² too high on average, and their differences hardly beat predicting none (1.15 against 1.26 J/m²). The work functions of 41 faces, nearly all of elements, were 0.31 eV off, and 0.11 eV too low on average. Works between other compounds, and the distance, are unchecked. About a fifth of the library was added after this comparison: most of its magnets, ordered alloys and semimetals, every crystal of over 24 atoms, and those with Pr, Nd or a noble gas.", "properties": {"work of separation": {"bar": "missed, with an error in a change of 1.18 J/m², against a bar of 0.45 and 1.44 for predicting no change", "least_change_taken_as_resolved": "1.45 J/m²"}, "contact potential": {"bar": "missed, with an error in a change of 0.41 eV, against a bar of 0.30 and 0.82 for predicting no change", "least_change_taken_as_resolved": "0.45 eV"}}}, "warnings": ["Nothing tests how far the two crystals would react in time, or whether this interface could be grown. Other faces, endings or oxygen contents can give very different values."], "caution": "Some of these results are doubtful; see the notes after them.", "substrate": {"formula": "LaPd3", "space_group": "Pm-3m", "lattice_lengths_A": [4.184, 4.184, 4.184], "face": "(100)", "cells_in_the_ending": 1, "outer_planes_before_relaxing": "Pd₂, LaPd at 2.1 Å", "on_the_relaxed_bare_face": "each element's outermost atom lies at a depth of 0.0 Å for Pd and 1.8 Å for La", "bare_work_function_eV": 4.76}, "film": {"formula": "NbTe4", "space_group": "P4/mcc", "lattice_lengths_A": [6.55, 6.55, 6.895], "face": "(100)", "cells_in_the_ending": 1, "outer_planes_before_relaxing": "Te₂, Te₂ at 1.2 Å, Nb₂ at 2.1 Å", "on_the_relaxed_bare_face": "each element's outermost atom lies at a depth of 0.0 Å for Te and 2.3 Å for Nb", "note": "The lattice lengths are the unstrained crystal's, and the bare levels the strained film's.", "bare_work_function_eV": 4.86}, "fit": "2 cells of NbTe₄(100) on 5 of LaPd₃(100), with [01-1] along [012], in 87.5 Å² and 100 atoms; the film is strained by +1.0% and −4.0% in the plane and +0.5% along its normal", "values": {"work_of_separation_J_per_m2": 1.87, "shortest_distance_across_A": 2.59, "contact_potential_eV": 0.11}, "standard_errors": {}, "definitions": {"work_of_separation_J_per_m2": "The energy to part the interface into two relaxed slabs, with the film still strained.", "shortest_distance_across_A": "The shortest distance between an atom of the substrate and one of the film.", "contact_potential_eV": "The film's work function less the substrate's, on the bare faces that join."}, "search": ["the learned potential PET-MAD, with D3's dispersion, relaxed 32 placings of 2 pairs of endings, and has a work of separation of 1.96 J/m² for this one", "LaPd₃ ends, before relaxing and in one cell of its face, in Pd₂, LaPd at 2.1 Å", "NbTe₄ ends, before relaxing and in one cell of its face, in Te₂, Te₂ at 1.2 Å, Nb₂ at 2.1 Å"], "other_endings": ["in the same DFT with LaPd₃ ending in LaPd, Pd₂ at 2.1 Å, which ranks 0.33 J/m² behind: contact potential +1.77 eV and work of separation 1.52 J/m², with a bare work function of 3.09 eV for LaPd₃ and Te–Pd nearest across (its joined cell's furthest atom, of Te, moved 0.82 Å; less sure, for the start of a reaction or of mixing)"], "bonding": "shortest distance across 2.59 Å (Te–Pd, the film's atom first); contacts within 1.17 times their covalent radii and 0.7 Å of both atoms' shortest: Te–Pd 25.1 per nm² at 2.59–3.18 Å", "structure": {"cell_A": [[4.184, 8.368, 0.0], [-8.368, 4.184, 0.0], [0.0, 0.0, 38.4]], "symbols": "La Pd Pd Pd La Pd Pd Pd La Pd Pd Pd La Pd Pd Pd La Pd Pd Pd La Pd Pd Pd La Pd Pd Pd La Pd Pd Pd La Pd Pd Pd La Pd Pd Pd La Pd Pd Pd La Pd Pd Pd La Pd Pd Pd La Pd Pd Pd La Pd Pd Pd Te Te Te Te Nb Nb Te Te Te Te Te Te Te Te Nb Nb Te Te Te Te Te Te Te Te Nb Nb Te Te Te Te Te Te Te Te Nb Nb Te Te Te Te", "substrate_atoms": 60, "positions_from_the_learned_potential_A": [[-4.18, 4.18, 7.62], [-2.09, 6.27, 8.0], [-4.18, 6.28, 9.82], [-2.09, 4.18, 9.82], [-4.19, 4.18, 11.95], [-2.09, 6.27, 11.93], [-4.18, 6.28, 14.01], [-2.14, 4.18, 14.02], [-4.23, 4.32, 16.28], [-2.1, 6.28, 16.0], [-3.22, 6.21, 18.59], [-2.1, 3.88, 18.32], [-4.18, 8.37, 7.62], [-2.09, 10.46, 8.0], [-4.18, 10.46, 9.82], [-2.09, 8.36, 9.82], [-4.19, 8.37, 11.95], [-2.09, 10.46, 11.93], [-4.17, 10.45, 14.07], [-2.11, 8.37, 14.01], [-4.14, 8.31, 16.23], [-2.04, 10.42, 16.01], [-4.68, 10.3, 18.42], [-1.94, 8.62, 18.33], [-8.37, 4.18, 7.62], [-6.28, 6.27, 8.0], [0.0, 2.09, 9.82], [-6.28, 4.18, 9.82], [4.18, 8.37, 11.95], [-6.28, 6.27, 11.93], [-0.03, 2.08, 13.98], [-6.27, 4.16, 14.03], [-8.32, 4.2, 16.23], [-6.32, 6.35, 15.85], [-0.13, 2.06, 18.29], [-5.92, 5.56, 18.47], [0.0, 4.18, 7.62], [2.09, 6.27, 8.0], [0.0, 6.28, 9.82], [-6.28, 8.36, 9.82], [-0.01, 4.18, 11.95], [2.09, 6.27, 11.93], [0.0, 6.26, 13.98], [2.11, 4.23, 14.0], [-0.09, 4.2, 16.09], [2.1, 6.25, 16.06], [-0.33, 6.35, 18.23], [1.94, 4.04, 18.0], [0.0, 8.37, 7.62], [-2.09, 2.09, 8.0], [-4.18, 2.09, 9.82], [2.09, 8.36, 9.82], [-0.01, 8.37, 11.95], [-2.09, 2.09, 11.93], [-4.17, 2.11, 14.03], [2.13, 8.35, 14.02], [0.02, 8.29, 16.04], [-2.06, 2.07, 15.99], [0.13, 10.35, 17.97], [2.01, 8.18, 18.12], [-4.87, 9.38, 30.78], [0.75, 2.99, 30.78], [2.26, 8.9, 29.67], [-6.39, 3.48, 29.67], [-6.24, 8.28, 28.54], [-1.01, 3.05, 28.54], [3.0, 6.69, 27.66], [-7.12, 5.68, 27.67], [-2.25, 1.54, 26.4], [-1.86, 10.82, 26.4], [-5.01, 9.74, 24.37], [0.88, 2.6, 24.31], [2.3, 8.85, 23.11], [-6.37, 3.49, 22.89], [-6.25, 8.3, 22.19], [-1.01, 3.09, 22.18], [3.06, 6.69, 21.11], [-7.12, 5.79, 21.02], [-2.34, 1.71, 19.96], [-2.22, 11.33, 18.68], [-2.77, 3.11, 30.78], [-1.34, 9.26, 30.78], [-4.01, 6.81, 29.67], [-0.11, 5.57, 29.67], [0.03, 10.37, 28.54], [-3.1, 9.33, 28.54], [-3.27, 4.6, 27.66], [-0.84, 7.77, 27.67], [-4.34, 7.82, 26.4], [0.23, 4.55, 26.4], [-2.88, 3.5, 24.34], [-1.2, 8.91, 24.3], [-3.99, 6.71, 23.08], [-0.13, 5.66, 23.01], [-4.08, 2.05, 22.21], [-3.17, 9.3, 22.25], [-3.31, 4.61, 21.0], [-0.97, 8.12, 20.91], [-4.37, 8.11, 19.93], [0.25, 4.48, 19.99]], "relaxed_positions_A": [[-4.18, 4.18, 7.62], [-2.09, 6.27, 8.0], [-4.18, 6.28, 9.82], [-2.09, 4.18, 9.82], [-4.19, 4.18, 11.95], [-2.09, 6.27, 11.93], [-4.19, 6.27, 14.01], [-2.14, 4.18, 14.01], [-4.22, 4.28, 16.27], [-2.09, 6.29, 15.96], [-3.18, 6.23, 18.5], [-2.07, 3.9, 18.41], [-4.18, 8.37, 7.62], [-2.09, 10.46, 8.0], [-4.18, 10.46, 9.82], [-2.09, 8.36, 9.82], [-4.19, 8.37, 11.95], [-2.09, 10.46, 11.93], [-4.18, 10.45, 14.06], [-2.12, 8.39, 14.02], [-4.15, 8.29, 16.24], [-2.07, 10.43, 16.04], [-4.62, 10.33, 18.37], [-1.92, 8.63, 18.34], [-8.37, 4.18, 7.62], [-6.28, 6.27, 8.0], [0.0, 2.09, 9.82], [-6.28, 4.18, 9.82], [4.18, 8.37, 11.95], [-6.28, 6.27, 11.93], [-0.04, 2.08, 13.99], [-6.28, 4.16, 14.04], [-8.36, 4.18, 16.19], [-6.33, 6.33, 15.9], [-0.1, 2.06, 18.17], [-5.9, 5.57, 18.48], [0.0, 4.18, 7.62], [2.09, 6.27, 8.0], [0.0, 6.28, 9.82], [-6.28, 8.36, 9.82], [-0.01, 4.18, 11.95], [2.09, 6.27, 11.93], [0.0, 6.27, 13.96], [2.1, 4.2, 14.0], [-0.1, 4.22, 16.08], [2.08, 6.24, 16.04], [-0.32, 6.31, 18.22], [1.89, 4.1, 18.04], [0.0, 8.37, 7.62], [-2.09, 2.09, 8.0], [-4.18, 2.09, 9.82], [2.09, 8.36, 9.82], [-0.01, 8.37, 11.95], [-2.09, 2.09, 11.93], [-4.19, 2.12, 14.03], [2.11, 8.35, 14.01], [0.01, 8.33, 16.06], [-2.11, 2.09, 16.03], [0.18, 10.35, 18.13], [1.99, 8.15, 18.13], [-4.8, 9.37, 30.88], [0.82, 2.97, 30.88], [2.33, 8.89, 29.77], [-6.32, 3.47, 29.77], [-6.17, 8.27, 28.64], [-0.94, 3.04, 28.64], [3.07, 6.68, 27.76], [-7.05, 5.66, 27.76], [-2.18, 1.53, 26.5], [-1.8, 10.81, 26.5], [-4.98, 9.68, 24.4], [0.95, 2.62, 24.38], [2.42, 8.82, 23.14], [-6.26, 3.37, 22.89], [-6.25, 8.26, 22.23], [-0.86, 3.07, 22.21], [3.07, 6.69, 21.15], [-7.02, 5.72, 21.14], [-2.12, 1.69, 19.95], [-2.18, 11.35, 18.67], [-2.7, 3.1, 30.88], [-1.27, 9.25, 30.88], [-3.94, 6.8, 29.77], [-0.04, 5.56, 29.77], [0.1, 10.36, 28.64], [-3.03, 9.32, 28.64], [-3.2, 4.59, 27.76], [-0.77, 7.75, 27.76], [-4.27, 7.81, 26.5], [0.3, 4.53, 26.5], [-2.75, 3.45, 24.37], [-1.18, 9.01, 24.2], [-3.97, 6.68, 23.09], [-0.1, 5.67, 23.03], [-3.84, 2.09, 22.18], [-3.27, 9.24, 22.22], [-3.2, 4.61, 21.03], [-0.95, 8.21, 20.96], [-4.39, 8.08, 19.87], [0.32, 4.55, 20.1]], "largest_force_eV_per_A": 0.033}, "notes_on_the_results": {"warnings": ["The joined cell has rearranged, moving an atom of Pd in LaPd₃ by 1.5 Å and an atom of Te in NbTe₄ by 1.6 Å, and another search could end elsewhere.", "The crystals have begun to react or mix, and the values include that. These atoms have lost at least half of their shortest bonds to their own crystal, and are bonded to the other: 1 Te of NbTe₄ (from Nb to Pd).", "Alone, the slab of LaPd₃ has rearranged, moving an atom of Pd by 2.4 Å. Its bare levels are that slab's, and the work is measured against it."]}, "run_times": ["structure search with the learned potential PET-MAD and D3 (100 atoms): 229 s on 16 vCPUs (AMD EPYC).", "r²SCAN+rVV10 relaxation of a slab in our DFT code, 5 runs (40 to 100 atoms): 40 to 332 s each on 16 vCPUs (AMD EPYC, Intel Xeon).", "r²SCAN+rVV10 single point of a slab in our DFT code, 5 runs (40 to 100 atoms): 34 to 262 s each on 16 vCPUs (AMD EPYC, Intel Xeon)."]}